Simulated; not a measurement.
{"title": "NH₂* + H* → NH₃(g), at two neighbouring top atoms (Sc–NH₂ and Ga–H) on otherwise H-covered GaN(0001)", "sort": "recombinative desorption", "process": "epitaxy on GaN from the vapour, or its doping, pretreatment or contamination", "equation": "NH₂* + H* → NH₃(g)", "surface": "H-covered GaN(0001): the face that ends in Ga. Three top atoms in four bear H, except at the reacting site. The site is two neighbouring top atoms (Sc and Ga), of which the first bears NH₂ and the second H. In the equation, * marks a group on the surface.", "series": [{"series": "recombinative desorption, as the site's atoms change (reaction: NH₂* + H* → NH₃(g); crystal: GaN; face: (0001); cover of the other sites: H; site: two neighbouring top atoms)", "what_changes": "the site's atoms", "here": "at two neighbouring top atoms (Sc–NH₂ and Ga–H), with one top atom in four uncovered"}, {"series": "recombinative desorption, as the reaction changes (crystal: GaN; face: (0001); cover of the other sites: H; site: two neighbouring top atoms; site's atoms: Sc and Ga)", "what_changes": "the reaction", "here": "NH₂* + H* → NH₃(g), at two neighbouring top atoms (Sc–NH₂ and Ga–H), with one top atom in four uncovered"}], "method": {"slab": "The slab has 8 atomic layers, and was built at the bulk's r²SCAN+rVV10 lattice constants. Its lowest two layers are held, as is the underside's ending of H on three dangling bonds in four and BF₃ on the fourth. The top's reconstruction and cover were chosen, and weren't tested against others. For this record DFT relaxed all but the 45 held atoms of the slab's 128 (Ga₄₇ScB₃N₄₉H₁₉F₉), in a periodic cell of 11.01 by 11.01 Å at 120° (1.05 nm²) that is 25 Å high.", "dft": "Plane-wave PAW DFT in our DFT code, with a cutoff of 570 eV (around which the plane waves fade out), a 2×2 mesh of k-points shifted from Γ by 0.5 and 0.5 of a step, Gaussian smearing of 0.02 eV and a dipole correction. Each gas is one molecule in a box, at the same cutoff. Structures were converged on r²SCAN+rVV10's own forces, to 0.03 eV/Å unless a doubt says otherwise, by our optimiser, in which a learned potential only chooses the next point. Each energy is then a single point with a search for lower electronic states, magnetic ones included. The values in HSE06-D3(BJ), rev-vdW-DF2, RPBE and ωB97M-V are such single points on r²SCAN+rVV10's structures, and not those methods' own minima or saddles. RPBE has no dispersion term, so can put a state that dispersion binds, as it does a large adsorbed molecule, far too high.", "search": "Paths were searched with the potential PET-MAD (PET-MAD-S 1.6, learned from r²SCAN without spin), with D3(BJ) added. From 1 choice of reacting atoms it relaxed 95 poses with the bonds half made, tried to climb from 1 of them to saddles, and drove the bonds from 26 other starts, and found 1 path. One of the lowest paths was then tried in DFT. Each saddle has a negative curvature in DFT, and was followed down on both sides. A lower path, or another reaction altogether, may exist.", "zero_point_terms": "They are harmonic, from the vibrations of 12 atoms at and around the reacting bonds, with all the others held. Each is for r²SCAN+rVV10's own states, and needn't suit a method whose value is between others."}, "known_errors": ["This sort of step missed our check against measurements. Against 6 measured barriers to the desorption of H₂ from Si, Ge and diamond, and of HCl and HBr from Ge, with zero-point terms added and the lowest of our mechanisms for each, r²SCAN+rVV10 was off by 0.33 eV on average (15% of their mean size), and too high in 4. On the same structures the error was 0.34 eV (15%) in HSE06-D3(BJ), 0.43 eV (19%) in rev-vdW-DF2, 0.49 eV (21%) in RPBE. Of 8 differences over 0.3 eV between those cases, r²SCAN+rVV10 had the right sign in 8, and was off by 0.63 eV (39%) on average. Most of the references rest on desorption peaks with an assumed prefactor, and are uncertain by about 15%. The largest misses, on diamond, are each for one mechanism. ", "In 94 random steps of this kind, a second search with two to four times the tries found a path more than 0.1 eV lower, or one with no barrier, in 6, where barriers averaged 1.0 eV. Six slower ones hadn't ended, and neither search can find a mechanism that wasn't among its routes.", "On our structures, mostly of non-metals, VASP's single points repeated 133 of r²SCAN+rVV10's barriers to 0.008 eV on average (1% of their mean size), and 159 reaction energies to 0.012 eV (1%). A finer k-mesh moved such values by under 0.01 eV on average (under 1%), and by 0.17 eV at most.", "Energies are electronic ones, extrapolated to no smearing, with no zero-point, thermal or entropy terms and no spin–orbit coupling. They hold for this slab and coverage, and the slab's size wasn't varied for this case."], "doubts": ["Some of these results are doubtful; see the notes after them."], "reacting_bonds": {"site_and_mechanism": "the two groups join and leave", "bonds_to_form": ["N126–H125"], "bonds_to_break": ["Ga3–H125"], "bonds_free_to_break_or_stay": ["Sc6–N126"]}, "outcome": "One saddle was found on the path. The path's largest rise is from the surface before the step to the products apart.", "values": [{"quantity": "barrier", "definition": "The energy of the saddle less that of the surface before the step.", "eV": {"r²SCAN+rVV10": 2.23, "HSE06-D3(BJ)": 2.27, "rev-vdW-DF2": 1.96, "RPBE": 1.87, "ωB97M-V": 2.52}, "agreement": "The slab's 4 methods with dispersion span 0.56 eV, or 25% of r²SCAN+rVV10's value.", "zero_point_term_to_add_eV": {"r²SCAN+rVV10": -0.1}}, {"quantity": "reverse barrier", "definition": "The energy of the saddle less that of the path's end.", "eV": {"r²SCAN+rVV10": 0.61, "HSE06-D3(BJ)": 0.67, "rev-vdW-DF2": 0.64, "RPBE": 0.72, "ωB97M-V": 0.8}, "agreement": "The slab's 4 methods with dispersion span 0.19 eV, or 31% of r²SCAN+rVV10's value.", "zero_point_term_to_add_eV": {"r²SCAN+rVV10": -0.19}}, {"quantity": "largest rise", "definition": "Each method's own largest rise from one state to a later one, between the reactants and the products, among the states that it calculated. In r²SCAN+rVV10 it's from the surface before the step to the products apart.", "eV": {"r²SCAN+rVV10": 3.18, "HSE06-D3(BJ)": 3.2, "rev-vdW-DF2": 2.75, "RPBE": 2.19, "ωB97M-V": 3.34}, "agreement": "The slab's 4 methods with dispersion span 0.59 eV, or 19% of r²SCAN+rVV10's value.", "zero_point_term_to_add_eV": {"r²SCAN+rVV10": -0.01}}, {"quantity": "reaction energy", "definition": "The energy of the products apart less that of the surface before the step. It's negative where the step releases energy. The surface after is the lowest of 2 relaxed forms.", "eV": {"r²SCAN+rVV10": 3.18, "HSE06-D3(BJ)": 3.2, "rev-vdW-DF2": 2.75, "RPBE": 2.19, "ωB97M-V": 3.34}, "agreement": "The slab's 4 methods with dispersion agree on the sign, and span 0.59 eV, or 19% of r²SCAN+rVV10's value. RPBE, without dispersion, has the same sign as r²SCAN+rVV10.", "zero_point_term_to_add_eV": {"r²SCAN+rVV10": -0.01}}, {"quantity": "reaction energy before anything leaves", "definition": "The energy of the path's end less that of the surface before the step.", "eV": {"r²SCAN+rVV10": 1.62, "HSE06-D3(BJ)": 1.61, "rev-vdW-DF2": 1.32, "RPBE": 1.15, "ωB97M-V": 1.72}, "agreement": "The slab's 4 methods with dispersion agree on the sign, and span 0.40 eV, or 25% of r²SCAN+rVV10's value. RPBE, without dispersion, has the same sign as r²SCAN+rVV10.", "zero_point_term_to_add_eV": {"r²SCAN+rVV10": 0.09}}, {"quantity": "desorption energy of what leaves", "definition": "The energy of the products apart less that of the path's end. It includes the surface's relaxation afterwards, and no barrier to it was searched for.", "eV": {"r²SCAN+rVV10": 1.56, "HSE06-D3(BJ)": 1.6, "rev-vdW-DF2": 1.43, "RPBE": 1.04, "ωB97M-V": 1.62}, "agreement": "The slab's 4 methods with dispersion agree on the sign, and span 0.19 eV, or 12% of r²SCAN+rVV10's value. RPBE, without dispersion, has the same sign as r²SCAN+rVV10.", "zero_point_term_to_add_eV": {"r²SCAN+rVV10": -0.1}}], "rate_constants": {"about": "log₁₀ of rates in s⁻¹ over one saddle at one site, by harmonic transition-state theory. Each takes its method's energies, and r²SCAN+rVV10's quantum vibrations of the atoms that the zero-point terms cover, with those under 50 cm⁻¹ raised to that. The spread is that of the methods with dispersion. It isn't the whole error, since tunnelling, other paths, anharmonic motion and the other atoms' entropy are left out. None is given where a barrier is too low for the theory, or from a molecule that the method binds by under 3kT. They haven't been checked against measurements, and aren't rates of growth or etching.", "tables": [{"of": "From the surface before the step over the saddle. The products lie above this saddle, so the whole step can be far slower.", "rates": [{"celsius": 700, "log10_per_second": {"r²SCAN+rVV10": 2.7, "HSE06-D3(BJ)": 2.5, "rev-vdW-DF2": 4.1, "RPBE": 4.6, "ωB97M-V": 1.2}, "spread_in_decades": 2.9}, {"celsius": 900, "log10_per_second": {"r²SCAN+rVV10": 4.7, "HSE06-D3(BJ)": 4.5, "rev-vdW-DF2": 5.8, "RPBE": 6.2, "ωB97M-V": 3.4}, "spread_in_decades": 2.4}, {"celsius": 1100, "log10_per_second": {"r²SCAN+rVV10": 6.0, "HSE06-D3(BJ)": 5.9, "rev-vdW-DF2": 7.0, "RPBE": 7.4, "ωB97M-V": 5.0}, "spread_in_decades": 2.0}]}, {"of": "Backwards from the path's end over the saddle. The molecule can desorb instead, so this doesn't rank gases by how readily they react.", "rates": [{"celsius": 700, "log10_per_second": {"r²SCAN+rVV10": 9.8, "HSE06-D3(BJ)": 9.6, "rev-vdW-DF2": 9.7, "RPBE": 9.3, "ωB97M-V": 8.9}, "spread_in_decades": 0.9}, {"celsius": 900, "log10_per_second": {"r²SCAN+rVV10": 10.2, "HSE06-D3(BJ)": 10.0, "rev-vdW-DF2": 10.1, "RPBE": 9.8, "ωB97M-V": 9.4}, "spread_in_decades": 0.8}, {"celsius": 1100, "log10_per_second": {"r²SCAN+rVV10": 10.5, "HSE06-D3(BJ)": 10.4, "rev-vdW-DF2": 10.4, "RPBE": 10.2, "ωB97M-V": 9.9}, "spread_in_decades": 0.6}]}]}, "states": {"about": "All of these are r²SCAN+rVV10's, unless a key names another method. An atom's number is its place in the cell, and a bonded neighbour is any atom within about 1.3 times the sum of the covalent radii, which at a saddle can be a mere contact. Energies count from the surface before the step, with any arriving gas far away. An imaginary wavenumber is from DFT's curvature along a direction that the optimiser's model gave, so its size is a lower limit. Stiff vibrations are the harmonic ones above 1300 cm⁻¹, of the atoms around the reacting bonds alone. A slab's gap and edges are those of the whole thin slab at its k-points, surface states and underside included, so they aren't the material's own. Those points omit Γ, so they can overstate even the slab's gap, and serve only to compare states. Where a molecule has no bound empty level, its LUMO is a state of its box. The dipole is the whole cell's, and is positive where its positive end is on top.", "in_order": [{"state": "the surface before the step", "is": "a minimum", "energy_eV": 0.0, "lengths_Å": {"N126–H125": 4.39, "Ga3–H125": 1.56, "Sc6–N126": 2.36}, "stiff_vibrations_per_cm": [1549, 1908, 3456, 3543], "bonded_neighbours_Å": {"Ga3": "H125 1.56, N15 1.97, N17 1.97, N13 1.97", "Sc6": "N20 2.02, N17 2.05, N16 2.16, N126 2.36", "H125": "Ga3 1.56", "N126": "H128 1.02, H127 1.02, Ga10 1.97, Sc6 2.36"}, "bader_charges_e": {"Ga3": 1.49, "Sc6": 1.95, "H125": -0.41, "N126": -1.36}, "gap_eV": {"r²SCAN+rVV10": 3.31, "HSE06-D3(BJ)": 4.2}, "band_edges_from_the_vacuum_eV": {"r²SCAN+rVV10": {"highest_filled": -6.45, "lowest_empty": -3.14}, "HSE06-D3(BJ)": {"highest_filled": -6.96, "lowest_empty": -2.77}}, "dipole_e_Å": 1.07}, {"state": "the path's start", "is": "a minimum", "energy_eV": 0.0, "lengths_Å": {"N126–H125": 2.83, "Ga3–H125": 1.56, "Sc6–N126": 2.35}, "other_bonds_since_the_reactants": "Ga1–N126 formed, and Ga10–N126 parted"}, {"state": "the saddle", "is": "a saddle", "energy_eV": 2.23, "lengths_Å": {"N126–H125": 1.44, "Ga3–H125": 1.79, "Sc6–N126": 2.13}, "angles_deg": {"Ga3–H125–N126": 144, "Sc6–N126–H125": 93}, "imaginary_wavenumber_per_cm": 1151, "stiff_vibrations_per_cm": [1540, 3461, 3548], "bonded_neighbours_Å": {"Ga3": "H125 1.79, N15 2.03, N17 2.08, N13 2.08", "Sc6": "N17 2.04, N16 2.08, N20 2.11, N126 2.13", "H125": "Ga3 1.79", "N126": "H127 1.02, H128 1.02, Sc6 2.13"}, "bader_charges_e": {"Ga3": 0.97, "Sc6": 1.94, "H125": 0.08, "N126": -1.25}, "gap_eV": {"r²SCAN+rVV10": 1.46, "HSE06-D3(BJ)": 2.09}, "dipole_e_Å": 0.98, "other_bonds_since_the_reactants": "Ga10–N126 parted"}, {"state": "the path's end", "is": "a minimum", "energy_eV": 1.62, "lengths_Å": {"N126–H125": 1.02, "Ga3–H125": 3.88, "Sc6–N126": 2.31}, "stiff_vibrations_per_cm": [1635, 1646, 3413, 3514, 3541], "bonded_neighbours_Å": {"Ga3": "N13 2.09, N17 2.12, N15 2.12", "Sc6": "N17 2.00, N16 2.08, N20 2.14, N126 2.31", "H125": "N126 1.02", "N126": "H127 1.02, H128 1.02, H125 1.02, Sc6 2.31"}, "bader_charges_e": {"Ga3": 0.63, "Sc6": 1.91, "H125": 0.41, "N126": -1.19}, "gap_eV": {"r²SCAN+rVV10": 1.4, "HSE06-D3(BJ)": 1.94}, "dipole_e_Å": 1.28, "other_bonds_since_the_reactants": "Ga10–N126 parted"}, {"state": "the surface after the step", "is": "a minimum", "bonded_neighbours_Å": {"Ga3": "N13 2.07, N15 2.11, N17 2.12", "Sc6": "N17 1.96, N16 2.07, N20 2.14"}, "bader_charges_e": {"Ga3": 0.65, "Sc6": 1.84}, "gap_eV": {"r²SCAN+rVV10": 1.45, "HSE06-D3(BJ)": 1.99}, "band_edges_from_the_vacuum_eV": {"r²SCAN+rVV10": {"highest_filled": -5.02, "lowest_empty": -3.57}, "HSE06-D3(BJ)": {"highest_filled": -5.2, "lowest_empty": -3.21}}, "dipole_e_Å": 0.85}, {"state": "the leaving gas", "is": "a molecule of NH₃", "lengths_Å": {"N126–H125": 1.01}, "stiff_vibrations_per_cm": [1669, 1670, 3474, 3592, 3593], "bonded_neighbours_Å": {"H125": "N126 1.01", "N126": "H125 1.01, H128 1.01, H127 1.01"}, "bader_charges_e": {"H125": 0.35, "N126": -1.05}, "homo_lumo_gap_eV": {"r²SCAN+rVV10": 6.23, "HSE06-D3(BJ)": 6.76}}]}, "structures": {"about": "Positions in Å of the reacting groups and the atoms that hold them, with the vacuum along +z. The slab is periodic in its plane, so two bonded atoms may be printed a cell apart. The minima and saddles are r²SCAN+rVV10's.", "the path's start": "Ga1 3.65 0.06 16.38; Ga3 0.86 1.56 16.48; Sc6 3.65 2.98 16.68; N13 1.81 0.00 15.76; N15 -0.94 1.56 15.73; N16 4.65 1.57 15.64; N17 1.82 3.14 15.77; N20 4.58 4.74 15.83; H125 0.76 1.61 18.03; N126 3.54 1.08 18.06; H127 4.38 0.95 18.63; H128 2.74 0.86 18.65", "the saddle": "Ga1 3.65 -0.04 16.02; Ga3 0.88 1.59 16.72; Sc6 3.64 3.16 16.64; N13 1.80 -0.01 15.77; N15 -0.92 1.56 15.78; N16 4.62 1.54 15.76; N17 1.80 3.19 15.76; N20 4.62 4.81 15.79; H125 1.83 2.03 18.17; N126 3.01 2.71 18.62; H127 3.48 2.05 19.23; H128 2.60 3.42 19.23", "the path's end": "Ga1 3.63 -0.03 16.07; Ga3 1.03 1.59 16.78; Sc6 3.54 3.11 16.65; N13 1.80 -0.04 15.72; N15 -0.86 1.56 15.83; N16 4.61 1.56 15.76; N17 1.79 3.24 15.70; N20 4.60 4.77 15.81; H125 2.82 4.04 19.20; N126 3.72 3.68 18.88; H127 3.93 2.86 19.46; H128 4.44 4.37 19.08"}, "notes_on_the_results": {"doubts": ["As relaxed, the surface differs from the surface as it was built and described: it has gained 1 Ga–N bond."]}, "run_times": ["relaxations with the learned potential PET-MAD and D3(BJ) (128 atoms): 81 s on 8 vCPUs (Intel Xeon).", "search for the step's paths with the learned potential PET-MAD and D3(BJ) (128 atoms): 1,364 s on 16 vCPUs (AMD EPYC).", "r²SCAN+rVV10 relaxation in our DFT code, with the learned potential PET-MAD choosing the steps, 3 runs (124 to 128 atoms): 59 to 211 s each on 16 vCPUs (AMD EPYC).", "r²SCAN+rVV10 single point in our DFT code, with a search for lower electronic states, 7 runs (124 to 128 atoms): 135 to 637 s each on 16 vCPUs (AMD EPYC).", "r²SCAN+rVV10 search for saddles and their ends in our DFT code, with the learned potential PET-MAD choosing the steps (128 atoms): 1,378 s on 16 vCPUs (AMD EPYC).", "r²SCAN+rVV10 relaxation of a molecule in our DFT code, with the learned potential PET-MAD choosing the steps (4 atoms): 18 s on 8 vCPUs (AMD EPYC).", "r²SCAN+rVV10 single point of a molecule in our DFT code, with a search for lower electronic states (4 atoms): 16 s on 8 vCPUs (AMD EPYC).", "rev-vdW-DF2 single point of a molecule in our DFT code, with a search for lower electronic states (4 atoms): 14 s on 8 vCPUs (AMD EPYC).", "RPBE single point of a molecule in our DFT code, with a search for lower electronic states (4 atoms): 8 s on 8 vCPUs (AMD EPYC).", "HSE06-D3(BJ) single point of a molecule in our DFT code, with a search for lower electronic states (4 atoms): 15 s on 8 vCPUs (AMD EPYC).", "ωB97M-V single point of a molecule in our DFT code, with a search for lower electronic states (4 atoms): 43 s on 8 vCPUs (AMD EPYC).", "rev-vdW-DF2 single point in our DFT code, with a search for lower electronic states (128 atoms): 104 s on 16 vCPUs (AMD EPYC).", "RPBE single point in our DFT code, with a search for lower electronic states (128 atoms): 68 s on 16 vCPUs (AMD EPYC).", "HSE06-D3(BJ) single point in our DFT code, with a search for lower electronic states (128 atoms): 26 s on one H200.", "ωB97M-V single point in our DFT code, with a search for lower electronic states (128 atoms): 56 s on one H200.", "rev-vdW-DF2 single points on 3 structures in our DFT code, with a search for lower electronic states (128 atoms): 340 s on 16 vCPUs (AMD EPYC).", "RPBE single points on 3 structures in our DFT code, with a search for lower electronic states (128 atoms): 292 s on 16 vCPUs (AMD EPYC).", "HSE06-D3(BJ) single points on 3 structures in our DFT code, with a search for lower electronic states (128 atoms): 67 s on one H200.", "ωB97M-V single points on 3 structures in our DFT code, with a search for lower electronic states (128 atoms): 204 s on one H200.", "r²SCAN+rVV10 force constants by finite differences in our DFT code, 4 runs (124 to 128 atoms): 548 to 1,126 s each on 16 vCPUs (AMD EPYC).", "r²SCAN+rVV10 force constants by finite differences in our DFT code (4 atoms): 62 s on 8 vCPUs (AMD EPYC)."]}